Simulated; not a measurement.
{"fragment": "chd", "formula": "C6H8", "covered_by": "(Cp)*, 3 in the cell, or 1.9 a nm²", "abbreviations": {"chd": "1,3-cyclohexadiene, C6H8", "Cp": "cyclopentadienyl, C5H5"}, "face": "Rh(111)", "about": "Part of a network of reactions for the thermal atomic layer deposition of Rh on itself. The slab was cut from the crystal at rev-vdW-DF2's lattice (a = 3.811 Å), and is 6.6 Å thick, with its lowest 50% of atoms held. In rev-vdW-DF2's tests of this slab with Cl, CO and an adatom, a finer k-mesh than the energies' moved an energy of adsorption by up to 0.01 eV (0.6%), a wider cell (where the site was the same) by 0.04 eV (2.1%), and more held layers by 0.06 eV (3.0%), where the percentages are of those energies' mean size. The clean slab has no moment in rev-vdW-DF2, but r²SCAN+rVV10 has a magnetic state that is 3 meV an atom lower, which isn't used.", "method": "Plane-wave PAW DFT in our DFT code. rev-vdW-DF2 made the structures and vibrations, from starts that learned potentials proposed, and r²SCAN+rVV10, optB88-vdW and RPBE are single points on those structures. optB88-vdW is close kin to rev-vdW-DF2, so their agreement shows little. RPBE has no dispersion, so it binds large fragments too weakly, to the slab and to each other. A star marks what is adsorbed. Energies are electronic, with no zero-point energy unless they say so. PET-MAD ran with D3 dispersion. The slab is Rh100, with its lowest 50 atoms held, in a cell of 1.57 nm² by 25 Å, with a dipole correction. Its k-mesh is 2×2 shifted for structures and 3×3 for energies, which are extrapolated from a Gaussian smearing of 0.2 eV. Each energy had a search for lower electronic states. rev-vdW-DF2's also tested for a magnet, and the other methods have spin only where it found one. In a bond or a structure the slab's atoms are marked (s) and the layer's (l), and z is from the slab's highest atom under the layer alone. Atoms count as bonded within 1.22 times the sum of their covalent radii plus 0.1 Å, and hollows of different stacking aren't told apart. Wavenumbers are with the slab held still, so by the reduced mass the stretch of a bond to one of its atoms is too low, by up to about half where that atom is much the lighter. The layer is held still too, so the stretch of a heavy atom's bond to one of its light atoms can be several times too low. The layer's copies are spectators, and whatever the equation names is added to them. Every structure has that same count, which stay whole on the slab but are arranged anew, and its energy is taken against the layer alone, as its own search arranged it, which needn't be the lowest way. What is added can squeeze the spectators into the rest of a small cell, which can cost more than on a wide face at this coverage. Only a metal atom that is added, bare or in a complex, may bond to spectators, and not if one of its ligands is their like. Any other bond to one counts as another species, and so as another step. Whether such a layer would form, or last at a process's temperature, isn't tested here.", "the_layer_alone_in_rev-vdW-DF2": {"copies_by_their_bonds": {"C to 1 Rh (×5)": 3}}, "known_errors": ["Against 9 binding energies of H, O and small molecules on Ru, Rh and Ir, derived from measurements, the mean absolute error was 0.33 eV (29% of the mean size) in rev-vdW-DF2, 0.49 (43%) in r²SCAN+rVV10, 0.33 (29%) in optB88-vdW and 0.29 (25%) in RPBE. In rev-vdW-DF2, all of them were too strong. RPBE's error is mostly that of NH₃ and two alkanes, which it binds too weakly or not at all. In rev-vdW-DF2, 7 differences between them of over 0.2 eV (0.61 on average) were 25% off, and 100% had the right sign. So rev-vdW-DF2 missed our pass mark (0.2 eV and 25%, with differences under 50% off and 85% right in sign). Trends between faces are barely tested. No measured case had a halogen, a precursor or a large ligand, or was on Mo or a compound.", "That check is of clean faces. Among spectators only two values were checked, water's binding among O on Ru and CO's barrier to burning among O on Rh (with 0.44 of a layer, against the measured 0.5), and the mean absolute error was 0.18 eV (20% of the mean size) in rev-vdW-DF2, 0.33 (37%) in r²SCAN+rVV10, 0.18 (21%) in optB88-vdW and 0.27 (30%) in RPBE. These are too few for a pass.", "A lower arrangement may exist. A fragment that is no step's reactant has seldom had such a start.", "Of 161 random states and tops on covered faces, a search twice as long from another seed found one lower by over 0.1 eV for 29 (18%), by 1.12 eV at most, and only a higher one for 25. It found one for 1 of the 2 that had none.", "In 14 random cases with no spin in the narrower cells, VASP's r²SCAN+rVV10 gave the saddles' heights over their two ends within 0.008 eV of this program's on average (1.0% of their mean size), and 0.04 eV at worst."], "search": "The learned potential PET-MAD relaxed 73 starts, and then 32 changes to the lowest. Some were set aside, as it broke up (2 starts). Another learned potential relaxed the lowest again. DFT relaxed 3 of the proposed structures.", "reaction": "chd(g) → chd*", "its_energy_eV": {"covered": {"rev-vdW-DF2": -2.15, "r²SCAN+rVV10": -2.55, "optB88-vdW": -2.1, "RPBE": -0.12, "range": "2.43 eV, 140% of their mean size (0.45 eV without RPBE)", "signs": "agree"}, "clean": {"rev-vdW-DF2": -2.4, "r²SCAN+rVV10": -2.81, "optB88-vdW": -2.3, "RPBE": -0.7}}, "rise_from_the_clean_face_eV": {"rev-vdW-DF2": 0.25, "r²SCAN+rVV10": 0.26, "optB88-vdW": 0.2, "RPBE": 0.58, "range": "0.38 eV, 118% of their mean size (0.06 eV without RPBE)", "signs": "agree"}, "in_rev-vdW-DF2": {"bonded": "C to 1 Rh (×4)", "bonded_on_the_clean_face": "C to 1 Rh (×4)", "bonds_to_the_slab_Å": {"C1–Rh(s)": [2.13], "C3–Rh(s)": [2.23], "C5–Rh(s)": [2.15], "C13–Rh(s)": [2.12]}, "own_bonds_Å": {"C1–C3": 1.46, "C3–C5": 1.43, "C5–C7": 1.51, "C7–C10": 1.53, "C1–C13": 1.49, "C10–C13": 1.53}, "bader_charge_e": -0.24, "bader_charges_e": {"C1": -0.08, "C3": -0.09, "C5": -0.08, "C7": 0.04, "C10": 0.05, "C13": -0.08}, "work_function_eV": {"the_layer_alone": 4.02, "with_it": 3.81}, "wavenumbers_cm-1": "101 107 141 212 241 324 383 424 509 521 554 715 756 787 812 851 879 894 912 972 997 1047 1065 1121 1133 1185 1234 1278 1301 1322 1352 1380 1409 1417 2597 2851 2903 2909 2939 2955 2979 3006", "to_the_nearest_spectators_Å": ["H8–H(l) 2.13", "H4–H(l) 2.26", "H8–H(l) 2.55"], "structure_Å": "C1 0.00 0.00 1.91; H2 -0.78 0.61 2.40; C3 -0.16 -1.45 2.00; H4 -1.18 -1.83 2.19; C5 0.95 -2.33 2.15; H6 0.71 -3.37 2.41; C7 2.28 -1.83 2.66; H8 3.09 -2.09 1.92; H9 2.55 -2.39 3.57; C10 2.29 -0.32 2.92; H11 1.92 -0.15 3.95; H12 3.32 0.07 2.90; C13 1.41 0.48 1.97; H14 1.46 1.56 2.21; Rh(s) -0.66 0.28 -0.09; Rh(s) 0.65 -2.10 0.03; Rh(s) 2.01 0.31 -0.05; H(l) 5.00 -1.33 2.48; H(l) -2.17 -3.84 2.46; H(l) 4.62 -4.04 2.52"}, "notes": ["Some of the clean face's values are from a cell of another width."], "run_times": ["a search for a fragment's layers with the learned potential PET-MAD (160 atoms): 1,438 s on 16 vCPUs (AMD EPYC).", "anneals by molecular dynamics, and relaxations with a learned potential, and not DFT (130 atoms): 100 s on one shared H100.", "relaxations with a learned potential, and not DFT, 2 runs (130 to 144 atoms): 1 to 2 s each on one shared H100.", "rev-vdW-DF2 relaxation of a slab in our DFT code, 7 runs (130 to 144 atoms): 118 to 618 s each on 16 vCPUs (AMD EPYC, Intel Xeon).", "rev-vdW-DF2 single point on a slab in our DFT code, with a search for lower electronic states, 3 runs (130 to 144 atoms): 117 to 1,088 s each on 16 vCPUs (AMD EPYC).", "a search for a fragment's poses with the learned potential PET-MAD (114 atoms): 579 s on 16 vCPUs (AMD EPYC).", "a search for a fragment's poses among spectators with the learned potential PET-MAD (144 atoms): 951 s on 16 vCPUs (Intel Xeon).", "r²SCAN+rVV10 single point on a slab in our DFT code, with a search for lower electronic states, 2 runs (130 to 144 atoms): 287 to 1,115 s each on 16 vCPUs (AMD EPYC, Intel Xeon).", "optB88-vdW single point on a slab in our DFT code, with a search for lower electronic states, 2 runs (130 to 144 atoms): 89 to 191 s each on 16 vCPUs (AMD EPYC, Intel Xeon).", "RPBE single point on a slab in our DFT code, with a search for lower electronic states, 2 runs (130 to 144 atoms): 79 to 105 s each on 16 vCPUs (AMD EPYC).", "rev-vdW-DF2 force constants of an adsorbate by finite differences in our DFT code, 3 runs (144 atoms): 856 to 2,259 s each on 16 vCPUs (AMD EPYC, Intel Xeon)."]}